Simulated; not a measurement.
{"formula": "Ca3Rh2", "space_group": "R-3", "property": "plasma frequency and Fermi velocity", "method": {"name": "r²SCAN", "program": "The DFT code and BoltzTraP2 26.3.1", "known_error": "In our tests on 28 metals, its plasma frequencies missed the measured ones by 13% in the median and were mostly too high, most of all in the magnets Fe and FeSn, at 1.7 and 2.6 times the measured."}, "notes": ["BoltzTraP2 interpolated the bands from 795 irreducible k-points. The sums over the Fermi surface are at 300 K, without spin–orbit coupling. The plasma frequency is Drude's, unscreened. All electrons are taken to have one mean free path λ, which isn't calculated. Correlations that make electrons heavier are left out."], "structure": {"cell": {"a": 8.758, "c": 16.361}, "sites": [["Ca", "3a", 0, 0, 0], ["Ca", "6c", 0, 0, 0.204], ["Ca", "18f", 0.0112, 0.2646, 0.5923], ["Rh", "18f", 0.0196, 0.6056, 0.5663]], "relaxed_in": "r²SCAN", "starting_structure": "a calculated one from the Open Quantum Materials Database"}, "values": {"plasma_frequency_eV": 1.93, "rms_fermi_velocity_1e5_m_per_s": 2.58, "resistivity_times_mean_free_path_1e-16_ohm_m2": 36.6, "lowest_plasma_frequency_eV": 1.83, "highest_plasma_frequency_eV": 2.12, "resistivity_times_mean_free_path_along_best_axis_1e-16_ohm_m2": 30.2, "resistivity_times_mean_free_path_along_worst_axis_1e-16_ohm_m2": 41.0}, "ground_state": {"method": "r²SCAN", "program": "dft", "energy_above_hull_meV_per_atom": 63, "magnetic_order": "none"}, "notes_on_the_results": {"notes": ["The plasma frequency is 1.83 eV in the ab plane and 2.12 along c, with a root mean square of 1.93. On their own k-mesh, these sums have 0.52 states per eV and atom at the Fermi level.", "The resistivity times λ is 41.0 × 10⁻¹⁶ Ω m² in the ab plane and 30.2 along c, with a harmonic mean of 36.6."]}, "run_times": {"this_property": ["r²SCAN single point with band energies, 7 runs (15 atoms, 162 k-points): from 12 s (bands at 44 k-points) to 74 s (bands at 320 k-points) on 16 vCPUs, summing to 4.5 min.", "BoltzTraP2, band interpolation and Boltzmann transport, 4 runs (15 atoms, 6 bands): from 3 s (44 irreducible k-points) to 5 s (795 irreducible k-points) on 4 vCPUs (AMD EPYC), summing to 14 s.", "Together these used 72 vCPU-minutes."]}}